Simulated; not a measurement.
{"formula": "AuSn2", "space_group": "I4/mcm", "property": "relaxed structure and formation energy", "method": {"name": "r²SCAN", "program": "dft", "known_error": "On alloys and other crystals with few anions or none in our tests, it missed measured formation enthalpies by 0.05 eV per atom and volumes by 1.5% on average. Its competing phases and elements may have used any of our builds. Put on one zero, their energies agreed within 0.13 meV per atom in nine of ten, but about one magnetic run in fifty ended in another state."}, "notes": ["The values with spin–orbit coupling rest on a further run, with no atom moved. All the others leave it out.", "The hull is built from a list of measured and predicted phases of these elements, in the same method. Most of those were relaxed by a learned potential and then loosely by DFT, which in a few left the potential's cell as it was.", "In our tests the cohesive energies of 22 transition metals missed by 0.4 eV per atom on average, and a compound carries its elements' errors in proportion.", "The states at the Fermi level are averaged over about 0.1 eV.", "The formation energy is relative to fcc Au and grey Sn.", "r²SCAN puts grey tin, the reference for Sn, about 0.1 eV per atom too far below white tin, the metal (against the real difference in Mehl et al., arXiv:2010.07168). So a metal's formation energy can be about 0.1 eV too high for each Sn atom, as our fit to measured intermetallics also finds, with a wide scatter. That changes its energy above the hull only where elemental Sn is a competing phase."], "structure": {"cell": {"a": 6.607, "c": 6.584}, "sites": [["Au", "4a", 0, 0, 0.25], ["Sn", "8h", 0.1634, 0.6634, 0]], "relaxed_in": "r²SCAN", "before_relaxation": {"source": "a guess, made by putting other elements into another crystal's structure, and relaxing or resizing it with learned potentials", "space_group": "I4/mcm", "cell": {"a": 6.929, "c": 5.96}, "sites": [["Au", "4a", 0, 0, 0.25], ["Sn", "8h", 0.1592, 0.6592, 0]]}}, "values": {"formation_energy_eV_per_atom": 0.044, "energy_above_hull_meV_per_atom": 139, "cohesive_energy_eV_per_atom": 3.27, "band_gap_eV": 0.0, "states_at_fermi_level_per_eV_per_atom": 0.35, "unenhanced_sommerfeld_coefficient_mJ_per_K2_per_mol_of_atoms": 0.83, "density_g_per_cm3": 10.04, "volume_Å3_per_atom": 23.95, "magnetic_order": "none", "formation_energy_with_spin_orbit_eV_per_atom": 0.049, "band_gap_with_spin_orbit_eV": 0.0, "states_at_fermi_level_with_spin_orbit_per_eV_per_atom": 0.36, "dimensions_of_bonding": 3, "is_polar": false, "nearest_neighbours_Å": {"Au–Sn": 2.97}, "neighbours": {"Au": "8 Sn at 2.97 Å and 2 Au at 3.29 Å", "Sn": "4 Au at 2.97 Å and 5 Sn (1 at 3.05 and 4 at 3.50 Å)"}, "lowest_mixture_of_other_formulas": [{"formula": "Au2Sn3", "space_group": "Pnma", "share_of_atoms": 0.833, "formation_energy_eV_per_atom": -0.115, "structure_is_from": "our own calculations"}, {"formula": "Sn", "share_of_atoms": 0.167}], "energy_above_that_mixture_meV_per_atom": 139}, "measured": ["Measured on AuSn2 (Pbca): band gap 0 eV (a metal, no gap).", "Measured on AuSn2 (Pbca): density 10.168 g/cm³ (296.9 K, specific gravity of alloy at this composition).", "Measured on AuSn2 (ε, orthorhombic, Pbca): density 10.07 g/cm³.", "Measured on AuSn2 (Pbca): formation enthalpy -10.14 kcal/mol (298.15 K).", "Measured on AuSn2 (Pbca): formation enthalpy -42.61 kJ/mol, or -0.1472 eV/atom (solution calorimetry).", "Measured on Sn2Au (Pbca): volume 23.88 Å³/atom (diffraction)."], "notes_on_the_results": {"notes": ["DFT reaches this structure both by itself and after a learned potential has taken the relaxation's first steps. No distortion of lower symmetry was looked for, except any that an order of spins or orbitals brings, so the crystal may be unstable against one.", "Another structure of this formula, a measured one (COD 7209398) in space group Pbca, lies 131 meV per atom below the crystal. That structure has a formation energy of −0.087 eV per atom and 24.7 Å³ per atom, and is listed with 24 atoms in its primitive cell. On its own mesh of k-points, that structure's gap is zero in r²SCAN.", "No lower state came from starting with parallel spins."]}, "run_times": {"relaxation_and_ground_state": ["The learned potential PET-MAD, first guess at the structure, which DFT may not use (6 atoms): 11 s on 4 vCPUs (Intel Xeon).", "r²SCAN single point, 6 runs (6 atoms): from 6 s (4×4×4 k-mesh, spin-polarised) to 16 s (9×9×9 k-mesh) on 4 vCPUs (Intel Xeon), summing to 63 s.", "r²SCAN relaxation, 3 runs (6 atoms): from 13 s (5×5×5 k-mesh, 6 steps) to 27 s (256 k-points, 7 steps) on 4 vCPUs (Intel Xeon), summing to 60 s.", "r²SCAN relaxation (6 atoms, 9×9×9 k-mesh, 4 steps): 7 s on 16 vCPUs (Intel Xeon).", "r²SCAN single point with band energies (6 atoms, 7×7×7 k-mesh, bands at 149 k-points): 21 s on 4 vCPUs (Intel Xeon).", "r²SCAN single point with density of states (6 atoms, 5×5×5 k-mesh, 10×10×10 k-mesh for the density of states): 14 s on 4 vCPUs (Intel Xeon).", "r²SCAN+SOC single point with density of states (6 atoms, 5×5×5 k-mesh, 10×10×10 k-mesh for the density of states): 19 s on 16 vCPUs (Intel Xeon).", "Together these used 18 vCPU-minutes."]}}